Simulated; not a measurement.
{"formula": "Ca2Au7Sn2", "space_group": "C2/m", "property": "Mössbauer parameters", "of": {"nucleus": "197Au"}, "method": {"name": "r²SCAN", "program": "dft", "known_error": "Those of linear gold(I) were 11 to 38% too small, and those of square-planar gold(III) up to 1.9 mm/s off, most of all where the measured one is near zero."}, "notes": ["Spin–orbit coupling is left out, which can move the gradients at and beside Au and Sn. In our tests it moved some heavy elements' by next to nothing, and Bi's in Bi₂Se₃ by over half.", "The line was fitted to shifts from −1.47 to +2.45 mm/s, so one outside that range may be further off."], "structure": {"cell": {"a": 10.31, "b": 9.492, "c": 5.467, "beta": 117.95}, "sites": [["Ca", "4g", 0, 0.2095, 0], ["Au", "2c", 0, 0, 0.5], ["Au", "4i", 0.2524, 0, 0.0276], ["Au", "8j", 0.1646, 0.2452, 0.6579], ["Sn", "4i", 0.3441, 0, 0.5973]], "relaxed_in": "r²SCAN", "starting_structure": "a calculated one from the Alexandria database"}, "values": {"sites": {"Au1": {"isomer_shift_mm_per_s": null, "quadrupole_splitting_mm_per_s": 3.74, "Vzz_1e21_V_per_m2": 34.8, "asymmetry": 0.26, "Vzz_axis": "at 81° to its shortest bond (to Au)"}, "Au2": {"isomer_shift_mm_per_s": null, "quadrupole_splitting_mm_per_s": 2.59, "Vzz_1e21_V_per_m2": 24.4, "asymmetry": 0.01, "Vzz_axis": "along a"}, "Au3": {"isomer_shift_mm_per_s": null, "quadrupole_splitting_mm_per_s": -1.7, "Vzz_1e21_V_per_m2": -15.7, "asymmetry": 0.37, "Vzz_axis": "towards a neighbouring Au"}}}, "ground_state": {"method": "r²SCAN", "program": "dft", "energy_above_hull_meV_per_atom": 44, "magnetic_order": "none"}, "notes_on_the_results": {"notes": ["The parameters are for atoms at rest. Velocities are for the γ ray of 77.3 keV. The splitting has the sign of eQVzz, for the ground level's tabulated quadrupole moment Q of +547 mb (Stone, IAEA, INDC(NDS)-0833, 2021). A site's number counts its element's sites in the structure's order.", "At Au1 the isomer shift comes out as +2.01 mm/s.", "At Au2 the isomer shift comes out as +2.11 mm/s.", "At Au3 the isomer shift comes out as +2.47 mm/s.", "By Löwdin's projections in the DFT code, Au1's d orbitals hold 9.72 electrons, and dxy + dx²−y² − (dxz + dyz)/2 − dz² is −0.04, with z along the axis of Vzz; Au2's d orbitals hold 9.70 electrons, and dxy + dx²−y² − (dxz + dyz)/2 − dz² is −0.02, with z along the axis of Vzz; Au3's d orbitals hold 9.70 electrons, and dxy + dx²−y² − (dxz + dyz)/2 − dz² is +0.03, with z along the axis of Vzz. These counts move charge from anions to cations, so they compare only between sites with like neighbours, and to about 0.03 electron. A positive imbalance makes Vzz more positive, but uneven p orbitals, which aren't counted, often outweigh it.", "The isomer shift is against a source in Pt, from the density at the nucleus by a straight line that is fitted to the measured shifts of 12 sites. It misses those by nearly a fifth of their range, so the shift isn't given as a value."]}, "run_times": {"this_property": ["r²SCAN single point with electric field gradients (11 atoms, 847 k-points): 98 s on 16 vCPUs (Intel Xeon).", "r²SCAN single point with electric field gradients on a coarser k-mesh as a check (11 atoms, 441 k-points): 87 s on 4 vCPUs (Intel Xeon).", "r²SCAN single point (11 atoms, 441 k-points): 24 s on 16 vCPUs (AMD EPYC).", "Together these used 38 vCPU-minutes."]}}